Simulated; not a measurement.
{"formula": "CuSc2(P2O7)2", "space_group": "P2_1/c", "property": "orbital make-up of the electronic states", "method": {"name": "r²SCAN+U (U = 3 eV on Cu), with Löwdin's projections of the states", "program": "our DFT code", "known_error": "In our tests on eleven compounds of Cr to Ni, VASP's U, which acts on other orbitals than our DFT code's, gave the d states 1 to 9 points more of the valence edge, in one made the lowest empty state another band's, and moved the d states' centre up by up to 0.4 eV and the anion's p down by up to 0.6 in the five where those were compared, while another choice of orbitals often changes a share by 10 to 60% of itself."}, "notes": ["Our DFT code projects the states on free atoms' orbitals, made orthogonal by Löwdin's method, and our own script averages over energy, so counts and shares are approximate.", "A shell's centre is the mean energy of the middle 80% of its filled states, over all its element's atoms, and its marks are the means around their 10% and 90% points. Its count includes its share of the bonds, so a formally empty shell has one too.", "What a shell has below the lowest energy that is counted, as in the 2s bands of N, O and F, is left out, so its count can be short.", "Energies are from the valence-band top, and states are counted down to −12 eV. A shell may have gaps between its marks, so its centre is a mean and needn't be a level. Weight in a distant band can pull a mark far out, and the centre too.", "The U lowers the filled states of the shell that it acts on and raises the empty ones, so these figures depend on its size.", "The shares of the highest filled and the lowest empty state are means over any states that are degenerate with them. Those within 0.3 eV can differ, since a flatter band nearby can outweigh that state.", "The rest of the states lies in shells that aren't named, such as most elements' outer s, or in no orbital, as between the atoms. Most metals' empty p shells aren't projected on, so their neighbours' counts and shares take in part of that weight.", "The d shell of Sc is wide enough to take in part of the neighbours' states, so its weight in the filled states can be too high.", "The remaining notes are on the crystal's structure and ground state.", "In our tests on ten oxides and oxychlorides of divalent Cu, the gap in r²SCAN with a U missed measured ones by 0.4 eV on average, and was from 1.0 too narrow to 0.4 too wide.", "r²SCAN+U can choose the wrong magnetic order, or give one to a crystal that really has none."], "caution": "The crystal's structure or ground state is in some doubt; see the notes after the results.", "values": {"filled_shells": {"Cu 3d": {"electrons_per_atom": 9.2, "centre_eV": -3.36, "lower_mark_eV": -5.6, "upper_mark_eV": -1.7}, "Sc 3d": {"electrons_per_atom": 1.1, "centre_eV": -3.53, "lower_mark_eV": -6.5, "upper_mark_eV": -1.0}, "P 3p": {"electrons_per_atom": 1.1, "centre_eV": -5.3, "lower_mark_eV": -8.7, "upper_mark_eV": -2.3}, "O 2p": {"electrons_per_atom": 5.0, "centre_eV": -2.93, "lower_mark_eV": -6.6, "upper_mark_eV": -0.6}}, "shares_within_0.3_eV_of_the_valence_band_top_percent": {"O 2p": 92, "Cu 3d": 5, "Sc 3d": 1, "the rest": 2}, "shares_within_0.3_eV_of_the_conduction_band_bottom_percent": {"Cu 3d": 67, "O 2p": 25, "P 3p": 1, "Sc 3d": 1, "the rest": 6}, "shares_of_the_highest_filled_state_percent": {"O 2p": 91, "Cu 3d": 8, "the rest": 1}, "shares_of_the_lowest_empty_state_percent": {"Cu 3d": 68, "O 2p": 24, "P 3p": 1, "Sc 3d": 1, "the rest": 6}, "other_spins_edge_below_the_valence_band_top_eV": 0.1, "other_spins_edge_above_the_conduction_band_bottom_eV": 2.96, "top_and_bottom_have_opposite_spins": true}, "structure": {"cell": {"a": 6.744, "b": 5.381, "c": 17.134, "beta": 110.89}, "sites": [["Cu", "2a", 0, 0, 0], ["Sc", "4e", 0.2164, 0.2541, 0.8803], ["P", "4e", 0.1165, 0.246, 0.1664], ["P", "4e", 0.4439, 0.2375, 0.5942], ["O", "4e", 0.0065, 0.5334, 0.8798], ["O", "4e", 0.0327, 0.0031, 0.1164], ["O", "4e", 0.1296, 0.2164, 0.255], ["O", "4e", 0.2513, 0.2037, 0.0137], ["O", "4e", 0.3551, 0.2319, 0.6693], ["O", "4e", 0.3923, 0.5606, 0.3859], ["O", "4e", 0.4725, 0.019, 0.4109]], "relaxed_in": "r²SCAN+U (U = 3 eV on Cu)", "starting_structure": "a guess, made by putting other elements into another crystal's structure, and relaxing or resizing it with learned potentials"}, "ground_state": {"method": "r²SCAN+U", "program": "our DFT code", "energy_above_hull_meV_per_atom": 0, "magnetic_order": "ferromagnetic", "kind_of_order_is_decided_in_this_method": false}, "notes_on_the_results": {"notes": ["The remaining notes are on the crystal's structure and ground state.", "The magnetic order is undecided, since the lowest states are too close to rank with confidence.", "The gap depends on the order: in r²SCAN+U and on the same k-points, another state, with opposed spins and no net moment, has a gap that is 0.05 eV wider.", "The electrons with a U may settle in several states, and this is the lowest that a search found in this cell."]}, "run_times": {"this_property": ["Our DFT code, r²SCAN+U single point with density of states (42 atoms, 60 k-points, 396-point k-mesh for the density of states, spin-polarised): 13 min on 16 vCPUs (Intel Xeon)."]}}